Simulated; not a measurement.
{"reaction": "[BF3]2 → 2 BF3", "what": "Splitting the dimer of boron trifluoride, in the gas", "about": "Each species is calculated as one uncharged molecule in vacuum, in its lowest form found, whatever its form in a real solid, liquid or vapour. Molecules are chosen to fill series, and some have never been made.", "series": ["Splitting the dimer of MF3, in the gas", "Splitting the dimer of BZ3, in the gas"], "method": {"program": "The DFT code, in Gaussian basis sets, with all electrons and scalar relativity (X2C).", "structures": "Shapes, conformers and spins were searched with the learned potential OrbMol-v2. The lowest few of each spin were then relaxed in PBE0-D3(BJ), which also gave the harmonic vibrations. That used x2c-TZVPPall on C and H, and the energies' basis on other atoms.", "energies": "Single points on those structures, each with a search for lower electronic states, in x2c-TZVPPall (quadruple zeta from K on) with added diffuse functions, and with no counterpoise correction. Open shells are unrestricted, and so is a singlet where that lowers it. Each species has the spin that is lowest in ωB97M-V, which is the main method. ωB97M(2) is a double hybrid.", "CCSD(T)": "On restricted Hartree–Fock orbitals, in x2c-TZVPPall, plus MP2's change on going to x2c-QZVPPall with added diffuse functions. Hf to Hg instead have cc-pwCVTZ-PP and cc-pwCVQZ-PP, with core potentials. The valence is correlated, with any shells just under it, and the rest is frozen. It isn't extrapolated to a complete basis.", "thermal_terms": "An ideal gas at 1 bar, of rigid rotors with PBE0-D3(BJ)'s unscaled harmonic vibrations. The entropy of modes under about 100 cm⁻¹ is damped by Grimme's formula. Only one conformer counts, so entropies and free energies of floppy molecules are rough. All the methods share these terms, and the spin–orbit shift.", "charges_and_bond_orders": "Intrinsic charges and spin populations come from the DFT code's own form of intrinsic atomic orbitals, and bond orders are Wiberg–Mayer indices in similar orbitals.", "spin_orbit_coupling": "Only degenerate radicals' first-order lowering is counted, from their PBE0 orbitals, or for a free atom from the DFT code's built-in PBE atom."}, "check_against_measurements": "This reaction counts as unchecked, as the check had too few cases like it. On 20 measured enthalpies of splitting dimers (halides of Li, Na, K, Al, Ga, In, Sn and Fe, and Al2Me6), ωB97M-V is off by a mean of 5 kJ/mol (3.1%), and passes the marks that were set beforehand.", "check_of_the_search": "Of 139 random reactions that were searched again, with 2.5 times the effort and other random starts, 0 of 263 species and 2 of 32 saddles came out over 4 kJ/mol lower. The largest fall in a barrier was 41 kJ/mol (13%). The reaction enthalpies moved by a mean of 0.1 kJ/mol (0.04%). That leaves out 1 whose repeat hadn't ended.", "products_less_reactants": {"enthalpy_at_298_K_kJ_per_mol": {"ωB97M-V": 4.9, "PBE0-D3(BJ)": 2.9, "r²SCAN-D4": 6.5, "ωB97M(2)": 4.4, "CCSD(T)": 4.6}, "agreement": "The 5 values leave its sign open, as at least one is within 4 kJ/mol of zero. They span 4 kJ/mol, or 74% of ωB97M-V's.", "its_parts_kJ_per_mol": {"ωB97M-V electronic energy": 9.7, "spin–orbit shift": 0.0, "PBE0-D3(BJ) zero-point energy": -1.4, "heating to 298 K": -3.5}, "PBE0-D3(BJ)_entropy_at_298_K_J_per_mol_K": 108, "ωB97M-V_Gibbs_energy_at_1_bar_kJ_per_mol": {"298 K": -27, "500 K": -54, "700 K": -80}, "D3(BJ)_dispersion's_part_of_PBE0's_value_kJ_per_mol": 3.5}, "ceilings_on_the_rate": {"method": "A rough ceiling, as no path was searched: the equilibrium constant, times the rate at which the two products would rejoin if every collision of hard spheres 5 Å across did so, and at most kT/h. A barrier to rejoining, a change of spin or the need to line up makes the real rate lower, perhaps by powers of ten. It's the forward rate alone, in the high-pressure limit, so a small molecule at a reactor's pressure can be far slower, and a surface far faster. The rates aren't checked against measurements, and an error of 10 kJ/mol changes one 8-fold at 300 °C. The methods share their entropies, whose error can be tenfold too, and isn't in the spread.", "200 °C": "In every method it's at the cap that kT/h sets, 10^13.0 per s, so the energies don't limit it.", "300 °C": "In every method it's at the cap that kT/h sets, 10^13.1 per s, so the energies don't limit it.", "400 °C": "In every method it's at the cap that kT/h sets, 10^13.1 per s, so the energies don't limit it."}, "species": [{"species": "[BF3]2", "name": "boron trifluoride dimer", "formula": "B2F6", "spin": "singlet", "starts_relaxed": {"by the learned potential": 40, "by DFT, until clearly higher": 5}, "in_PBE0-D3(BJ)": {"bonds_to_the_centre": [{"ligand": "F", "count": 6, "distances_Å": {"B–F": 1.309}, "bond_order": 0.98, "relaxed_force_constant_N_per_m": 725, "ligand's_intrinsic_charge_e": -0.35}], "angles_degrees": {"F–B–F": [120, 121]}, "distance_between_the_centres_Å": 3.46, "bond_order_between_the_centres": 0.0, "centre's_charge_e": {"intrinsic": 1.06, "Bader": 2.48}, "dipole_moment_D": 0.0, "highest_filled_level_eV": -12.37, "orbital_gap_eV": 11.93, "zero_point_energy_kJ_per_mol": 67.1, "entropy_at_298_K_J_per_mol_K": 401, "strongest_harmonic_infrared_bands_[cm⁻¹,km/mol]": [[474, 46], [676, 243], [1462, 875], [1502, 829]], "atoms_Å": "B 0.000 0.000 0.000; F -0.850 0.016 0.995; F -0.412 0.160 -1.232; F 1.281 -0.200 0.239; B 2.388 2.424 0.625; F 3.233 2.414 -0.374; F 2.807 2.261 1.854; F 1.105 2.623 0.393"}}, {"species": "BF3", "name": "boron trifluoride", "formula": "BF3", "spin": "singlet", "starts_relaxed": {"by the learned potential": 16, "by DFT, until clearly higher": 3}, "in_PBE0-D3(BJ)": {"bonds_to_the_centre": [{"ligand": "F", "count": 3, "distances_Å": {"B–F": 1.311}, "bond_order": 0.97, "relaxed_force_constant_N_per_m": 722, "ligand's_intrinsic_charge_e": -0.36}], "angles_degrees": {"F–B–F": [120]}, "centre's_charge_e": {"intrinsic": 1.07, "Bader": 2.48}, "dipole_moment_D": 0.0, "highest_filled_level_eV": -12.24, "orbital_gap_eV": 11.96, "zero_point_energy_kJ_per_mol": 32.9, "entropy_at_298_K_J_per_mol_K": 255, "strongest_harmonic_infrared_bands_[cm⁻¹,km/mol]": [[474, 25], [690, 97], [1481, 890]], "atoms_Å": "B 0.000 0.000 0.000; F -0.401 -1.175 -0.421; F -0.479 1.091 -0.547; F 0.880 0.084 0.968"}}], "notes_on_the_results": {"remarks": ["The lowest dimer found is a loose pair, with no bonded bridge."]}, "run_times": ["search over shapes, conformers and spins, with the learned potential OrbMol-v2, 2 runs (4 to 8 atoms): 10 to 37 s each on 4 vCPUs (AMD EPYC).", "PBE0-D3(BJ) relaxations and vibrations, in the DFT code, 2 runs (4 to 8 atoms): 16 to 218 s each on 4 vCPUs (AMD EPYC).", "single points in four functionals, with PBE0's charges and bond orders, in the DFT code, 2 runs (4 to 8 atoms): 11 to 57 s each on 4 vCPUs (AMD EPYC).", "CCSD(T) in a triple-zeta basis, and MP2 in a quadruple-zeta one, in the DFT code (8 atoms): 86 s on 8 vCPUs (AMD EPYC).", "CCSD(T) in a triple-zeta basis, and MP2 in a quadruple-zeta one, in the DFT code (4 atoms): 6 s on 4 vCPUs (AMD EPYC)."]}